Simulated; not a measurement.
{"material": "monolayer GeSe on Os(10-10)", "family": "contacts to monolayer semiconductors", "design": {"channel": "GeSe", "contact": "Os", "face": "(10-10)"}, "system": "monolayer GeSe on Os(10-10)", "channel": "GeSe", "contact": "Os", "contact_structure": "hcp", "contact_face": "(10-10)", "method": "One unstrained sheet on a slab of the contact, relaxed in r²SCAN+rVV10 by our DFT code, with 0.1 eV of Gaussian smearing, from a structure that the learned potential PET-MAD had chosen and relaxed. The Fermi level and the electrostatic potential are from r²SCAN+rVV10 single points in our DFT code. The work of separation is from r²SCAN+rVV10 single points on the whole and its two parts, in our DFT code. The free sheet's HSE06 band edges, from our DFT code, with corrections for spin–orbit coupling and the k-mesh from r²SCAN+rVV10 in VASP 6.6.1 (our patched build), are placed by the electrostatic potential at the sheet's innermost atoms. The values are the cells' weighted mean.", "check_against_measurements": {"summary": "Against published spectra of 18 monolayers on clean conductors (such as those of Bruix et al.), hole barriers were 0.20 eV off (root mean square, and 0.64 at worst), and the change from one channel to another 0.13 eV off, while three monolayer transistors' electron barriers (Xing et al. and Liu et al.) were 0.16 to 0.63 eV under the calculated ones. The change from one contact to another is much less sure: in those spectra it was 0.23 eV off, no better than predicting no change (0.20), and in devices, mostly of thicker flakes that were calculated as one sheet, it was 0.34 eV off against 0.42, a gain that rests on one laboratory's series, with only 5 of 14 large calculated changes measured at half their size or more. One more measured contact gave no result, as its relaxation didn't settle. A later comparison, with one spectrum each of MoSSe, WSSe, PtTe₂, phosphorene, arsenene and PbI₂ (such as that of Sakano et al.), was worse: their hole barriers were 0.38 eV off (0.73 for phosphorene), and a change of channel 0.41 eV, against 0.73 for predicting none. Beyond those, only the dichalcogenides of Mo and W, PtSe₂, InSe and GaSe were compared. The other properties, the metallic compounds and most of the other contacts weren't.", "properties": {"electron barrier": {"bar": "missed, with an error of 0.23 eV in a change of contact in spectra, against 0.20 for predicting no change, though it met the bar in devices and, over all the spectra, for a change of channel", "least_change_taken_as_resolved": "0.45 eV"}, "hole barrier": {"bar": "missed, with an error of 0.23 eV in a change of contact in spectra, against 0.20 for predicting no change, though it met the bar in devices and, over all the spectra, for a change of channel", "least_change_taken_as_resolved": "0.45 eV"}}, "failed": {"a barrier's change between two contacts, against spectra": "an error in a change of 0.23 eV, against a bar of 0.40 and 0.20 for predicting no change, though it beat that against devices"}}, "limits": "This is an ideal, clean and static contact to an undoped sheet, unlike a metal that is evaporated straight onto one. The free sheet's edges are moved rigidly, which leaves out the contact's screening of the gap and the mixing of their states. Barriers read from transistors can be far lower. Only pure Fe, Co and Ni have spin, and no charge density wave is looked for, though a contact's free top layer can relax into one. The sheet can shift one thin slab's work function by up to about 0.3 eV.", "caution": "Some of these results are doubtful; see the notes after them.", "definitions": "The electron barrier is the sheet's conduction edge less the Fermi level, and the hole barrier the Fermi level less its valence edge. The spacing is between the two facing planes of atoms. Each element of the sheet's lower face counts as a plane of its own, and the spacing is to the mean height of whichever lies lower. The work of separation parts the two without letting either relax.", "free_sheet": {"structure": "puckered", "lattice_A": [3.768, 4.628], "ionisation_energy_eV": 5.114, "electron_affinity_eV": 3.244}, "values": {"electron_barrier_eV": 0.966, "hole_barrier_eV": 0.904, "work_function_of_slab_underside_eV": 5.178, "vacuum_level_change_on_adding_sheet_eV": -0.559, "rigid_work_of_separation_J_per_m2": 3.59, "spacing_between_outer_planes_A": 1.846}, "cells": [{"contact_thickness": "8 planes", "contact_strains": [0.032, -0.0425], "area_A2": 104.64, "weight": 0.5, "values": {"electron_barrier_eV": 0.97, "hole_barrier_eV": 0.901, "work_function_of_slab_underside_eV": 5.207, "vacuum_level_change_on_adding_sheet_eV": -0.585, "rigid_work_of_separation_J_per_m2": 3.618, "spacing_between_outer_planes_A": 1.842}, "largest_force_eV_per_A": 0.039, "structure_from_learned_potential": {"cell_A": [[7.537, 4.628, 0.0], [-7.537, 9.256, 0.0], [0.0, 0.0, 27.634]], "symbols": ["Ge", "Ge", "Se", "Se", "Ge", "Ge", "Se", "Se", "Ge", "Ge", "Se", "Se", "Ge", "Ge", "Se", "Se", "Ge", "Ge", "Se", "Se", "Ge", "Ge", "Se", "Se", "Os", "Os", "Os", "Os", "Os", "Os", "Os", "Os", "Os", "Os", "Os", "Os", "Os", "Os", "Os", "Os", "Os", "Os", "Os", "Os", "Os", "Os", "Os", "Os", "Os", "Os", "Os", "Os", "Os", "Os", "Os", "Os", "Os", "Os", "Os", "Os", "Os", "Os", "Os", "Os", "Os", "Os", "Os", "Os", "Os", "Os", "Os", "Os", "Os", "Os", "Os", "Os", "Os", "Os", "Os", "Os", "Os", "Os", "Os", "Os", "Os", "Os", "Os", "Os", "Os", "Os", "Os", "Os", "Os", "Os", "Os", "Os"], "positions_A": [[-1.314, 10.671, 16.184], [2.213, 11.162, 19.833], [0.435, 9.549, 20.088], [1.86, 11.663, 17.17], [0.131, 13.458, 17.263], [2.841, 15.385, 19.069], [0.512, 14.284, 19.62], [1.366, 16.636, 16.219], [4.025, 5.113, 16.6], [6.028, 6.677, 19.748], [3.928, 5.274, 19.309], [5.797, 6.821, 17.133], [4.599, 9.005, 16.811], [5.955, 11.62, 19.521], [4.296, 9.69, 19.25], [5.832, 12.851, 17.271], [3.46, 13.586, 16.735], [6.166, 15.837, 20.548], [4.211, 14.232, 20.634], [5.797, 16.67, 18.138], [7.854, 10.229, 16.225], [9.714, 11.707, 19.442], [7.894, 10.083, 18.721], [9.914, 12.564, 16.882], [-0.022, -0.014, 14.79], [3.355, 3.578, 14.805], [-0.82, 2.554, 14.821], [2.448, 6.249, 15.02], [-1.68, 5.17, 14.863], [1.65, 8.785, 14.708], [-2.536, 7.715, 14.869], [0.814, 11.298, 14.907], [-3.338, 10.307, 14.749], [-1.685, 12.135, 13.974], [1.677, 1.774, 13.981], [5.009, 5.414, 13.993], [0.852, 4.386, 13.973], [4.199, 7.97, 13.972], [-0.022, 6.974, 13.986], [-4.193, 5.92, 13.998], [-0.843, 9.484, 13.946], [-5.041, 8.466, 13.992], [0.419, 12.598, 12.457], [3.768, 2.314, 12.457], [-0.419, 1.286, 12.457], [2.931, 4.885, 12.457], [-1.256, 3.857, 12.457], [2.094, 7.456, 12.457], [-2.094, 6.428, 12.457], [1.256, 10.027, 12.457], [-2.931, 8.999, 12.457], [-1.256, 10.798, 11.65], [-5.443, 9.77, 11.65], [5.443, 4.114, 11.65], [1.256, 3.085, 11.65], [4.606, 6.685, 11.65], [0.419, 5.656, 11.65], [3.768, 9.256, 11.65], [-0.419, 8.227, 11.65], [-4.606, 7.199, 11.65], [0.837, 11.313, 10.047], [-3.35, 10.284, 10.047], [0.0, 0.0, 10.047], [3.35, 3.599, 10.047], [-0.837, 2.571, 10.047], [2.512, 6.17, 10.047], [-1.675, 5.142, 10.047], [1.675, 8.742, 10.047], [-2.512, 7.713, 10.047], [-0.837, 9.513, 9.239], [-5.024, 8.484, 9.239], [-1.675, 12.084, 9.239], [1.675, 1.8, 9.239], [5.024, 5.399, 9.239], [0.837, 4.371, 9.239], [4.187, 7.97, 9.239], [0.0, 6.942, 9.239], [-4.187, 5.913, 9.239], [1.256, 10.027, 7.684], [-2.931, 8.999, 7.684], [0.419, 12.598, 7.684], [3.768, 2.314, 7.684], [-0.419, 1.286, 7.684], [2.931, 4.885, 7.684], [-1.256, 3.857, 7.684], [2.094, 7.456, 7.684], [-2.094, 6.428, 7.684], [-0.419, 8.227, 7.0], [-4.606, 7.199, 7.0], [-1.256, 10.798, 7.0], [-5.443, 9.77, 7.0], [5.443, 4.114, 7.0], [1.256, 3.085, 7.0], [4.606, 6.685, 7.0], [0.419, 5.656, 7.0], [3.768, 9.256, 7.0]]}, "structure_after_dft": {"cell_A": [[7.537, 4.628, 0.0], [-7.537, 9.256, 0.0], [0.0, 0.0, 27.634]], "symbols": ["Ge", "Ge", "Se", "Se", "Ge", "Ge", "Se", "Se", "Ge", "Ge", "Se", "Se", "Ge", "Ge", "Se", "Se", "Ge", "Ge", "Se", "Se", "Ge", "Ge", "Se", "Se", "Os", "Os", "Os", "Os", "Os", "Os", "Os", "Os", "Os", "Os", "Os", "Os", "Os", "Os", "Os", "Os", "Os", "Os", "Os", "Os", "Os", "Os", "Os", "Os", "Os", "Os", "Os", "Os", "Os", "Os", "Os", "Os", "Os", "Os", "Os", "Os", "Os", "Os", "Os", "Os", "Os", "Os", "Os", "Os", "Os", "Os", "Os", "Os", "Os", "Os", "Os", "Os", "Os", "Os", "Os", "Os", "Os", "Os", "Os", "Os", "Os", "Os", "Os", "Os", "Os", "Os", "Os", "Os", "Os", "Os", "Os", "Os"], "positions_A": [[-1.267, 10.661, 16.146], [2.188, 11.173, 19.649], [0.506, 9.461, 20.019], [2.031, 11.77, 17.088], [0.158, 13.349, 17.22], [2.856, 15.454, 19.043], [0.572, 14.248, 19.502], [1.432, 16.624, 16.216], [4.079, 5.086, 16.594], [6.122, 6.655, 19.649], [4.006, 5.237, 19.306], [5.832, 6.803, 17.096], [4.7, 9.013, 16.885], [5.924, 11.76, 19.558], [4.321, 9.759, 19.291], [5.59, 12.801, 17.264], [3.463, 14.004, 16.944], [6.196, 15.689, 20.538], [4.29, 14.046, 20.494], [5.822, 16.582, 18.132], [7.864, 10.316, 16.168], [9.742, 11.673, 19.404], [7.925, 10.124, 18.592], [10.02, 12.57, 16.874], [-0.011, -0.023, 14.793], [3.344, 3.593, 14.82], [-0.795, 2.563, 14.819], [2.507, 6.221, 14.966], [-1.71, 5.14, 14.843], [1.698, 8.775, 14.728], [-2.556, 7.692, 14.784], [0.821, 11.293, 14.841], [-3.311, 10.267, 14.762], [-1.673, 12.111, 13.977], [1.684, 1.77, 13.984], [5.025, 5.407, 13.988], [0.846, 4.4, 13.964], [4.196, 7.959, 13.957], [-0.017, 6.984, 13.988], [-4.18, 5.927, 13.978], [-0.832, 9.47, 13.945], [-5.036, 8.481, 14.008], [0.419, 12.598, 12.486], [3.768, 2.314, 12.486], [-0.419, 1.286, 12.486], [2.931, 4.885, 12.486], [-1.256, 3.857, 12.486], [2.094, 7.456, 12.486], [-2.094, 6.428, 12.486], [1.256, 10.027, 12.486], [-2.931, 8.999, 12.486], [-1.256, 10.798, 11.665], [-5.443, 9.77, 11.665], [5.443, 4.114, 11.665], [1.256, 3.085, 11.665], [4.606, 6.685, 11.665], [0.419, 5.656, 11.665], [3.768, 9.256, 11.665], [-0.419, 8.227, 11.665], [-4.606, 7.199, 11.665], [0.837, 11.313, 10.066], [-3.35, 10.284, 10.066], [0.0, 0.0, 10.066], [3.35, 3.599, 10.066], [-0.837, 2.571, 10.066], [2.512, 6.17, 10.066], [-1.675, 5.142, 10.066], [1.675, 8.742, 10.066], [-2.512, 7.713, 10.066], [-0.837, 9.513, 9.253], [-5.024, 8.484, 9.253], [-1.675, 12.084, 9.253], [1.675, 1.8, 9.253], [5.024, 5.399, 9.253], [0.837, 4.371, 9.253], [4.187, 7.97, 9.253], [0.0, 6.942, 9.253], [-4.187, 5.913, 9.253], [1.256, 10.027, 7.704], [-2.931, 8.999, 7.704], [0.419, 12.598, 7.704], [3.768, 2.314, 7.704], [-0.419, 1.286, 7.704], [2.931, 4.885, 7.704], [-1.256, 3.857, 7.704], [2.094, 7.456, 7.704], [-2.094, 6.428, 7.704], [-0.419, 8.227, 7.003], [-4.606, 7.199, 7.003], [-1.256, 10.798, 7.003], [-5.443, 9.77, 7.003], [5.443, 4.114, 7.003], [1.256, 3.085, 7.003], [4.606, 6.685, 7.003], [0.419, 5.656, 7.003], [3.768, 9.256, 7.003]]}}, {"contact_thickness": "10 planes", "contact_strains": [0.032, -0.0425], "area_A2": 104.64, "weight": 0.5, "values": {"electron_barrier_eV": 0.962, "hole_barrier_eV": 0.908, "work_function_of_slab_underside_eV": 5.15, "vacuum_level_change_on_adding_sheet_eV": -0.533, "rigid_work_of_separation_J_per_m2": 3.562, "spacing_between_outer_planes_A": 1.849}, "largest_force_eV_per_A": 0.024, "structure_from_learned_potential": {"cell_A": [[7.537, 4.628, 0.0], [-7.537, 9.256, 0.0], [0.0, 0.0, 29.999]], "symbols": ["Ge", "Ge", "Se", "Se", "Ge", "Ge", "Se", "Se", "Ge", "Ge", "Se", "Se", "Ge", "Ge", "Se", "Se", "Ge", "Ge", "Se", "Se", "Ge", "Ge", "Se", "Se", "Os", "Os", "Os", "Os", "Os", "Os", "Os", "Os", "Os", "Os", "Os", "Os", "Os", "Os", "Os", "Os", "Os", "Os", "Os", "Os", "Os", "Os", "Os", "Os", "Os", "Os", "Os", "Os", "Os", "Os", "Os", "Os", "Os", "Os", "Os", "Os", "Os", "Os", "Os", "Os", "Os", "Os", "Os", "Os", "Os", "Os", "Os", "Os", "Os", "Os", "Os", "Os", "Os", "Os", "Os", "Os", "Os", "Os", "Os", "Os", "Os", "Os", "Os", "Os", "Os", "Os", "Os", "Os", "Os", "Os", "Os", "Os", "Os", "Os", "Os", "Os", "Os", "Os", "Os", "Os", "Os", "Os", "Os", "Os", "Os", "Os", "Os", "Os", "Os", "Os"], "positions_A": [[-1.291, 10.803, 18.472], [2.22, 11.218, 22.172], [0.433, 9.586, 22.294], [1.871, 11.746, 19.544], [0.057, 13.483, 19.677], [2.809, 15.497, 21.276], [0.546, 14.322, 21.951], [1.409, 16.483, 18.596], [4.039, 5.068, 19.01], [6.095, 6.778, 22.033], [3.994, 5.32, 21.78], [5.782, 6.818, 19.468], [4.572, 9.032, 19.222], [6.022, 11.549, 21.892], [4.296, 9.701, 21.689], [5.668, 12.713, 19.665], [3.448, 13.594, 19.046], [6.128, 15.817, 22.912], [4.103, 14.323, 22.999], [5.706, 16.654, 20.483], [7.856, 10.194, 18.552], [9.658, 11.606, 21.886], [7.924, 9.967, 21.029], [9.888, 12.56, 19.289], [-0.013, -0.02, 17.168], [3.33, 3.578, 17.187], [-0.771, 2.558, 17.217], [2.466, 6.234, 17.408], [-1.718, 5.146, 17.233], [1.657, 8.759, 17.081], [-2.534, 7.687, 17.192], [0.841, 11.275, 17.269], [-3.306, 10.301, 17.117], [-1.676, 12.152, 16.324], [1.683, 1.762, 16.326], [5.014, 5.421, 16.368], [0.85, 4.396, 16.32], [4.183, 7.942, 16.345], [-0.019, 6.968, 16.353], [-4.195, 5.914, 16.357], [-0.825, 9.488, 16.323], [-5.039, 8.476, 16.357], [0.419, 12.598, 14.827], [3.768, 2.314, 14.827], [-0.419, 1.286, 14.827], [2.931, 4.885, 14.827], [-1.256, 3.857, 14.827], [2.094, 7.456, 14.827], [-2.094, 6.428, 14.827], [1.256, 10.027, 14.827], [-2.931, 8.999, 14.827], [-1.256, 10.798, 14.011], [-5.443, 9.77, 14.011], [5.443, 4.114, 14.011], [1.256, 3.085, 14.011], [4.606, 6.685, 14.011], [0.419, 5.656, 14.011], [3.768, 9.256, 14.011], [-0.419, 8.227, 14.011], [-4.606, 7.199, 14.011], [0.837, 11.313, 12.435], [-3.35, 10.284, 12.435], [0.0, 0.0, 12.435], [3.35, 3.599, 12.435], [-0.837, 2.571, 12.435], [2.512, 6.17, 12.435], [-1.675, 5.142, 12.435], [1.675, 8.742, 12.435], [-2.512, 7.713, 12.435], [-0.837, 9.513, 11.632], [-5.024, 8.484, 11.632], [-1.675, 12.084, 11.632], [1.675, 1.8, 11.632], [5.024, 5.399, 11.632], [0.837, 4.371, 11.632], [4.187, 7.97, 11.632], [0.0, 6.942, 11.632], [-4.187, 5.913, 11.632], [1.256, 10.027, 10.044], [-2.931, 8.999, 10.044], [0.419, 12.598, 10.044], [3.768, 2.314, 10.044], [-0.419, 1.286, 10.044], [2.931, 4.885, 10.044], [-1.256, 3.857, 10.044], [2.094, 7.456, 10.044], [-2.094, 6.428, 10.044], [-0.419, 8.227, 9.237], [-4.606, 7.199, 9.237], [-1.256, 10.798, 9.237], [-5.443, 9.77, 9.237], [5.443, 4.114, 9.237], [1.256, 3.085, 9.237], [4.606, 6.685, 9.237], [0.419, 5.656, 9.237], [3.768, 9.256, 9.237], [1.675, 8.742, 7.683], [-2.512, 7.713, 7.683], [0.837, 11.313, 7.683], [-3.35, 10.284, 7.683], [0.0, 0.0, 7.683], [3.35, 3.599, 7.683], [-0.837, 2.571, 7.683], [2.512, 6.17, 7.683], [-1.675, 5.142, 7.683], [0.0, 6.942, 7.0], [-4.187, 5.913, 7.0], [-0.837, 9.513, 7.0], [-5.024, 8.484, 7.0], [-1.675, 12.084, 7.0], [1.675, 1.8, 7.0], [5.024, 5.399, 7.0], [0.837, 4.371, 7.0], [4.187, 7.97, 7.0]]}, "structure_after_dft": {"cell_A": [[7.537, 4.628, 0.0], [-7.537, 9.256, 0.0], [0.0, 0.0, 29.999]], "symbols": ["Ge", "Ge", "Se", "Se", "Ge", "Ge", "Se", "Se", "Ge", "Ge", "Se", "Se", "Ge", "Ge", "Se", "Se", "Ge", "Ge", "Se", "Se", "Ge", "Ge", "Se", "Se", "Os", "Os", "Os", "Os", "Os", "Os", "Os", "Os", "Os", "Os", "Os", "Os", "Os", "Os", "Os", "Os", "Os", "Os", "Os", "Os", "Os", "Os", "Os", "Os", "Os", "Os", "Os", "Os", "Os", "Os", "Os", "Os", "Os", "Os", "Os", "Os", "Os", "Os", "Os", "Os", "Os", "Os", "Os", "Os", "Os", "Os", "Os", "Os", "Os", "Os", "Os", "Os", "Os", "Os", "Os", "Os", "Os", "Os", "Os", "Os", "Os", "Os", "Os", "Os", "Os", "Os", "Os", "Os", "Os", "Os", "Os", "Os", "Os", "Os", "Os", "Os", "Os", "Os", "Os", "Os", "Os", "Os", "Os", "Os", "Os", "Os", "Os", "Os", "Os", "Os"], "positions_A": [[-1.272, 10.656, 18.519], [2.207, 11.194, 22.006], [0.522, 9.49, 22.389], [2.041, 11.759, 19.434], [0.173, 13.353, 19.569], [2.864, 15.462, 21.368], [0.591, 14.254, 21.859], [1.418, 16.684, 18.558], [4.037, 5.074, 18.992], [6.133, 6.646, 21.995], [3.992, 5.236, 21.677], [5.82, 6.791, 19.446], [4.717, 9.029, 19.258], [5.943, 11.786, 21.929], [4.346, 9.78, 21.658], [5.618, 12.824, 19.625], [3.462, 13.98, 19.288], [6.205, 15.723, 22.895], [4.296, 14.084, 22.842], [5.831, 16.607, 20.493], [7.861, 10.329, 18.548], [9.756, 11.708, 21.761], [7.928, 10.158, 20.98], [10.033, 12.589, 19.227], [-0.02, -0.024, 17.148], [3.358, 3.599, 17.169], [-0.809, 2.559, 17.174], [2.512, 6.222, 17.354], [-1.7, 5.142, 17.211], [1.676, 8.767, 17.086], [-2.557, 7.694, 17.146], [0.81, 11.286, 17.21], [-3.313, 10.269, 17.123], [-1.671, 12.11, 16.341], [1.684, 1.768, 16.346], [5.028, 5.409, 16.344], [0.85, 4.39, 16.343], [4.192, 7.96, 16.32], [-0.017, 6.981, 16.344], [-4.18, 5.923, 16.339], [-0.834, 9.474, 16.301], [-5.034, 8.476, 16.363], [0.419, 12.598, 14.838], [3.768, 2.314, 14.838], [-0.419, 1.286, 14.838], [2.931, 4.885, 14.838], [-1.256, 3.857, 14.838], [2.094, 7.456, 14.838], [-2.094, 6.428, 14.838], [1.256, 10.027, 14.838], [-2.931, 8.999, 14.838], [-1.256, 10.798, 14.027], [-5.443, 9.77, 14.027], [5.443, 4.114, 14.027], [1.256, 3.085, 14.027], [4.606, 6.685, 14.027], [0.419, 5.656, 14.027], [3.768, 9.256, 14.027], [-0.419, 8.227, 14.027], [-4.606, 7.199, 14.027], [0.837, 11.313, 12.451], [-3.35, 10.284, 12.451], [0.0, 0.0, 12.451], [3.35, 3.599, 12.451], [-0.837, 2.571, 12.451], [2.512, 6.17, 12.451], [-1.675, 5.142, 12.451], [1.675, 8.742, 12.451], [-2.512, 7.713, 12.451], [-0.837, 9.513, 11.635], [-5.024, 8.484, 11.635], [-1.675, 12.084, 11.635], [1.675, 1.8, 11.635], [5.024, 5.399, 11.635], [0.837, 4.371, 11.635], [4.187, 7.97, 11.635], [0.0, 6.942, 11.635], [-4.187, 5.913, 11.635], [1.256, 10.027, 10.066], [-2.931, 8.999, 10.066], [0.419, 12.598, 10.066], [3.768, 2.314, 10.066], [-0.419, 1.286, 10.066], [2.931, 4.885, 10.066], [-1.256, 3.857, 10.066], [2.094, 7.456, 10.066], [-2.094, 6.428, 10.066], [-0.419, 8.227, 9.257], [-4.606, 7.199, 9.257], [-1.256, 10.798, 9.257], [-5.443, 9.77, 9.257], [5.443, 4.114, 9.257], [1.256, 3.085, 9.257], [4.606, 6.685, 9.257], [0.419, 5.656, 9.257], [3.768, 9.256, 9.257], [1.675, 8.742, 7.695], [-2.512, 7.713, 7.695], [0.837, 11.313, 7.695], [-3.35, 10.284, 7.695], [0.0, 0.0, 7.695], [3.35, 3.599, 7.695], [-0.837, 2.571, 7.695], [2.512, 6.17, 7.695], [-1.675, 5.142, 7.695], [0.0, 6.942, 6.998], [-4.187, 5.913, 6.998], [-0.837, 9.513, 6.998], [-5.024, 8.484, 6.998], [-1.675, 12.084, 6.998], [1.675, 1.8, 6.998], [5.024, 5.399, 6.998], [0.837, 4.371, 6.998], [4.187, 7.97, 6.998]]}}], "notes_on_the_results": {"notes": ["in the first cell, the atoms of the sheet's two lowest planes lie from 1.33 to 3.31 Å over the contact's top plane, and the barriers are means over places that differ by up to 0.72 eV", "in the second cell, the atoms of the sheet's two lowest planes lie from 1.34 to 3.31 Å over the contact's top plane, and the barriers are means over places that differ by up to 0.72 eV", "a bond in the sheet has changed by over 10%, so the barriers only say where the free sheet's edges would lie"]}, "run_times": ["starting structure from the learned potential PET-MAD, 2 runs (96 to 114 atoms): 77 to 132 s each on 16 vCPUs (AMD EPYC).", "r²SCAN+rVV10 relaxation in our DFT code, 2 runs (96 to 114 atoms): 1,163 to 1,212 s each on 60 vCPUs (AMD EPYC, Intel Xeon).", "r²SCAN+rVV10 single point in our DFT code, 2 runs (96 to 114 atoms): 150 to 252 s each on 60 vCPUs (AMD EPYC).", "r²SCAN+rVV10 single points on the whole and its two parts in our DFT code, 2 runs (96 to 114 atoms): 222 to 255 s each on 60 vCPUs (AMD EPYC)."]}